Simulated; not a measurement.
{"formula": "Ni4GeSi3", "space_group": "P2_1/m", "property": "a calculation that gave no result", "of": {"calculation": "a search for hops in a learned potential", "settings": {"ion": "Ni", "by": "vacancy"}}, "method": {"name": "a search for hops in a learned potential, for the crystal as relaxed in r²SCAN", "program": "UPET 0.3.1, and the DFT code"}, "structure": {"cell": {"a": 5.175, "b": 3.358, "c": 11.275, "beta": 90.07}, "sites": [["Ni", "2e", 0.0057, 0.25, 0.0925], ["Ni", "2e", 0.0125, 0.25, 0.592], ["Ni", "2e", 0.4964, 0.25, 0.6533], ["Ni", "2e", 0.5126, 0.25, 0.1521], ["Ge", "2e", 0.1838, 0.25, 0.2921], ["Si", "2e", 0.183, 0.25, 0.7939], ["Si", "2e", 0.6801, 0.25, 0.9586], ["Si", "2e", 0.6818, 0.25, 0.4604]], "relaxed_in": "r²SCAN", "starting_structure": "an ordered model of a disordered alloy, made by putting other elements into a structure from the Materials Project or the Crystallography Open Database and relaxing it with the learned potential PET-OMat"}, "ground_state": {"method": "r²SCAN", "program": "dft", "energy_above_hull_meV_per_atom": 23, "magnetic_order": "none"}, "notes_on_the_results": {"notes": ["No barrier is given for Ni by vacancies, since the search in the learned potential failed to reach the saddle of a hop that may decide the barrier, and a second search, in PET-OMat, gave no sound path either. So DFT had no sound path to calculate. The search ran in the learned potential PET-MAD, in a supercell of 64 atoms that repeats every 8.5 Å, with the crystal's lattice held. The vacancy and its saddles were then relaxed again in a cell of 256 atoms (15.3 Å), whose energies are given. The vacancy is lowest at Ni2. It is 0.02 eV higher at Ni3, 0.06 eV higher at Ni4 and 0.15 eV higher at Ni1. Energies are counted from the vacancy's lowest form. The vacancy's lowest hops are one from Ni2 to Ni2, of 2.67 Å, with its saddle at 1.79 eV; one from Ni2 to Ni3, of 2.60 Å in the ac plane, at 1.80 eV; one from Ni1 to Ni1, of 2.68 Å, at 1.92 eV; one from Ni4 to Ni1, of 2.64 Å in the ac plane, at 2.21 eV; one from Ni3 to Ni3, of 3.36 Å along b, at 2.29 eV. Of 14 candidate hops, 11 were followed to a saddle. As the potential relaxes them, without DFT, the hops that it followed to a saddle cross the crystal along b at 1.79 eV, which is at best an upper limit. That figure doesn't count as a value. Halfway along, and roughly relaxed by the potential in the smaller cell, one hop whose saddle wasn't reached lies at 1.67 eV. The search broke down there, so that is no result. Its band had its highest image at 11.87 eV when given up, which is no result either. The search was then repeated with PET-OMat as the potential. As the potential relaxes them, without DFT, the hops that it followed to a saddle cross the crystal along b at 1.50 eV, which fails a check and may be far off. That figure doesn't count as a value. Every barrier, place, length and energy here, but the perfect crystal's, comes from structures that the learned potential relaxed and DFT didn't. Fixed settings of the search for hops, unless a run says otherwise: BFGS relaxes the defect's forms to 0.015 eV/Å or for 150 steps, whichever comes first. A band starts with 5 to 9 images between its ends, and has springs of 1 eV/Å² and the improved tangent. FIRE moves it to 0.3 eV/Å or for 25 steps, and then, with its top image climbing and looser limits for the others, to 0.04 eV/Å or for 80 steps. A band that passes a resting place is split there. A top image that hasn't settled is then moved on its own, by BFGS. A hop is given up if its ends relax to other places, if over 0.12 eV/Å is left on its top image, or if an atom jumps over 2.2 Å between images. In a larger cell BFGS relaxes each form and saddle to 0.01 eV/Å or for 110 steps, with a saddle kept from moving along its band. Any band still running 120 minutes into the search is stopped, and so is any relaxation at 180 minutes. Within one search, any second potential only recalculates the energies, with no atom moved, and its figures aren't given here."]}, "run_times": {"this_calculation": ["The learned potential PET-MAD, relaxations and nudged elastic bands for a vacancy's hops (63 atoms, at least 11 paths, minima and saddles relaxed again with 255 atoms): 57 min on 16 vCPUs (AMD EPYC).", "The learned potential PET-OMat, relaxations and nudged elastic bands for a vacancy's hops (63 atoms, at least 11 paths, minima and saddles relaxed again with 255 atoms): 28 min on 16 vCPUs (AMD EPYC).", "Together these used 22 vCPU-hours."]}}